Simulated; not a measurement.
{"formula": "CeNCl", "space_group": "R-3m", "property": "Bader charges", "method": {"name": "r²SCAN+rVV10, with Bader's analysis of the density", "program": "our DFT code", "known_error": "In our tests on over 100 crystals, our DFT code's and VASP's mean charges of an element differed by 0.01 e in the median, and by about 0.3 e at most, in perchlorates, where our DFT code's match a calculation with all the electrons."}, "notes": ["A Bader charge is not an oxidation state: in a salt it's usually smaller, and in an alloy it also counts how the atoms share the space.", "Our own script averages the atoms' charges, and gives any maximum of the density on a bond between two like atoms of a non-metal or metalloid to those atoms.", "The remaining notes are on the crystal's structure and ground state.", "The gap in r²SCAN+rVV10 is typically 20 to 30% too narrow, by our tests."], "caution": "The crystal's structure or ground state is in some doubt; see the notes after the results.", "values": {"mean_charges_e": {"Ce": 2.1, "N": -1.43, "Cl": -0.67}, "mean_basin_volumes_Å3": {"Ce": 17.0, "N": 14.2, "Cl": 29.9}}, "structure": {"cell": {"a": 3.891, "c": 28.073}, "sites": [["Ce", "6c", 0, 0, 0.2175], ["N", "6c", 0, 0, 0.1363], ["Cl", "6c", 0, 0, 0.385]], "relaxed_in": "r²SCAN+rVV10", "starting_structure": "a calculated one from the Alexandria database"}, "ground_state": {"method": "r²SCAN+rVV10", "program": "our DFT code", "energy_above_hull_meV_per_atom": 61, "magnetic_order": "none"}, "notes_on_the_results": {"notes": ["The remaining notes are on the crystal's structure and ground state.", "The crystal lies 61 meV per atom above another structure of this formula, one built by analogy with a form of UNCl, in space group P4/nmm."]}, "run_times": {"this_property": ["Our DFT code, r²SCAN+rVV10 single point with Bader charges (6 atoms, 432 k-points): 34 s on 4 vCPUs (Intel Xeon)."]}}